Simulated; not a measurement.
{"fragment": "CCHCHCC", "formula": "C5H2", "face": "Rh(211)", "about": "Part of a network of reactions for the thermal atomic layer deposition of Rh on itself. The slab was cut from the crystal at rev-vdW-DF2's lattice (a = 3.811 Å), and is 8.4 Å thick, with its lowest 50% of atoms held. It has (111) terraces three atoms wide, between (100) steps. In rev-vdW-DF2's tests of this slab with Cl, CO and an adatom, a finer k-mesh than the energies' moved an energy of adsorption by up to 0.02 eV (1.3%), a wider cell (where the site was the same) by 0.006 eV (0.4%), and more held layers by 0.03 eV (1.7%), where the percentages are of those energies' mean size. The clean slab has no moment in rev-vdW-DF2, but r²SCAN+rVV10 has a magnetic state that is 2 meV an atom lower, which isn't used.", "method": "Plane-wave PAW DFT. rev-vdW-DF2 made the structures and vibrations, from starts that learned potentials proposed, and r²SCAN+rVV10, optB88-vdW and RPBE are single points on those structures. optB88-vdW is close kin to rev-vdW-DF2, so their agreement shows little, and RPBE has no dispersion, so it binds large fragments too weakly. A star marks what is adsorbed. Each fragment is alone in its cell on a clean face, where a film that grows is crowded and rough. Energies are electronic, with no zero-point energy unless they say so. The slab is Rh72, with its lowest 36 atoms held, in a cell of 1.07 nm² by 25 Å, with a dipole correction. Its k-mesh is 2×2 shifted for structures and 3×3 for energies, which are extrapolated from a Gaussian smearing of 0.2 eV. Each energy had a search for lower electronic states. rev-vdW-DF2's also tested for a magnet, and the other methods have spin only where it found one. Free molecules and solids were relaxed in rev-vdW-DF2 too, in cells and meshes of their own, and each method has one cutoff for them and the slab. Atoms count as bonded within 1.22 times the sum of their covalent radii plus 0.1 Å, and hollows of different stacking aren't told apart. Wavenumbers are with the slab held still, so by the reduced mass the stretch of a bond to one of its atoms is too low, by up to about half where that atom is much the lighter.", "search": "The learned potential PET-MAD relaxed 112 starts, which were made by docking it at random sites. It then tried 96 changes to the lowest. Another learned potential relaxed 144 more starts. DFT relaxed 5 of the proposed structures.", "known_errors": ["Against 9 binding energies of H, O and small molecules on Ru, Rh and Ir, derived from measurements, the mean absolute error was 0.33 eV (29% of the mean size) in rev-vdW-DF2, 0.49 (43%) in r²SCAN+rVV10, 0.33 (29%) in optB88-vdW and 0.29 (25%) in RPBE. In rev-vdW-DF2, all of them were too strong. RPBE's error is mostly that of NH₃ and two alkanes, which it binds too weakly or not at all. In rev-vdW-DF2, 7 differences between them of over 0.2 eV (0.61 on average) were 25% off, and 100% had the right sign. So rev-vdW-DF2 missed our pass mark (0.2 eV and 25%, with differences under 50% off and 85% right in sign). Trends between faces are barely tested. No measured case had a halogen, a precursor or a large ligand, or was on Mo or a compound.", "A random 75 early fragments were searched again, about three times as hard and from another seed. In rev-vdW-DF2 that found a state over 0.1 eV lower (3% of a mean formation energy) in 6 of them, by at most 0.8 eV. The larger ones among them had had about 50 to 65 starts on PET-MAD, where later ones have 112."], "first_starts_that_became_something_else_on_PET-MAD": {"CCCHCC* + H*": 2, "CHCCHCC*": 1}, "formation_energy_eV": {"reaction": "5 CH4(g) → CCHCHCC* + 9 H2(g)", "rev-vdW-DF2": 4.92, "r²SCAN+rVV10": 5.4, "optB88-vdW": 5.15, "RPBE": 6.84, "range": "1.92 eV, 34% of their mean size (0.48 eV without RPBE)", "signs": "agree"}, "in_rev-vdW-DF2": {"bonded": "C to 3 Rh (×2); C to 2 Rh; C to 1 Rh", "bonds_to_the_slab_Å": {"C1–Rh(s)": [1.98, 1.99, 2.07], "C2–Rh(s)": [2.1, 2.19], "C3–Rh(s)": [2.11], "C7–Rh(s)": [1.99, 2.01, 2.03]}, "own_bonds_Å": {"C1–C2": 1.4, "C2–C3": 1.46, "C3–H4": 1.09, "C3–C5": 1.45, "C5–H6": 1.1, "C5–C7": 1.44}, "bader_charge_e": -0.83, "bader_charges_e": {"C1": -0.32, "C2": -0.2, "C3": -0.06, "H4": 0.07, "C5": -0.08, "H6": 0.07, "C7": -0.31}, "work_function_eV": {"clean": 5.15, "with_it": 4.8}, "d_band_centre_of_the_bonded_atoms_when_clean_eV": -1.79, "largest_move_of_a_slab_atom_Å": 0.18, "wavenumbers_cm-1": "213 225 326 377 397 415 430 470 504 590 708 754 835 919 1018 1114 1251 1275 1321 3002 3068", "poses_and_their_eV_above_it_on_the_structures_mesh": [["C to 3 Rh (×2); C to 2 Rh; C to 1 Rh", 0.0], ["C to 4 Rh (×2); C to 2 Rh; C to 1 Rh (×2)", 0.13], ["C to 4 Rh; C to 1 Rh; C to 3 Rh", 0.23], ["C to 3 Rh (×2); C to 2 Rh; C to 1 Rh (×2)", 0.23], ["C to 4 Rh; C to 2 Rh; C to 1 Rh (×2); C to 3 Rh", 0.23]], "structure_Å": "C1 0.00 0.00 0.05; C2 -0.84 -0.72 0.92; C3 -1.92 -0.15 1.71; H4 -2.17 -0.57 2.69; C5 -2.58 1.08 1.31; H6 -3.20 1.60 2.05; C7 -2.21 1.80 0.11; Rh(s) -1.33 0.71 -1.37; Rh(s) 0.82 -1.05 -1.41; Rh(s) 1.14 1.50 -0.55; Rh(s) -0.61 -2.66 0.13; Rh(s) -2.82 -1.13 0.07; Rh(s) -3.44 2.41 -1.33; Rh(s) -1.01 3.27 -0.55"}, "run_times": ["a search for a fragment's poses with the learned potential PET-MAD (79 atoms): 786 s on 16 vCPUs (Intel Xeon).", "relaxations with a learned potential, and not DFT (79 atoms): 20 s on one shared H100.", "rev-vdW-DF2 relaxation of a slab, 6 runs (72 to 79 atoms): 34 to 351 s each on 16 vCPUs (AMD EPYC, Intel Xeon).", "rev-vdW-DF2 single point on a slab, with a search for lower electronic states, 3 runs (72 to 79 atoms): 25 to 363 s each on 16 vCPUs (AMD EPYC).", "r²SCAN+rVV10 single point on a slab, with a search for lower electronic states, 2 runs (72 to 79 atoms): 122 to 267 s each on 16 vCPUs (AMD EPYC).", "optB88-vdW single point on a slab, with a search for lower electronic states, 2 runs (72 to 79 atoms): 38 to 54 s each on 16 vCPUs (AMD EPYC).", "RPBE single point on a slab, with a search for lower electronic states, 2 runs (72 to 79 atoms): 29 to 63 s each on 16 vCPUs (AMD EPYC).", "rev-vdW-DF2 force constants of an adsorbate by finite differences in the DFT code, 2 runs (79 atoms): 381 to 460 s each on 16 vCPUs (AMD EPYC, Intel Xeon)."]}